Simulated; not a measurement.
{"formula": "Ti3SnO8", "space_group": "Immm", "property": "large polarons", "method": {"name": "r²SCAN, by Fröhlich's model and Feynman's solution of it, from the band masses, the Born charges and the vibrations at Γ", "program": "dft", "known_error": "In our tests on six simple semiconductors and halides, the electrons' coupling lay within 20% of the value that follows from measurements in five (listed by Devreese, arXiv:cond-mat/0004497) and was half of it in CuCl (whose measured phonon we took from memory), and holes, edges of d or f bands and compounds of Pb, Bi or Po weren't tested."}, "notes": ["Spin–orbit coupling is left out. Where the edge is made of the p, d or f levels of Sn, it can change a mass severalfold, and the other values change with the mass.", "Masses are in electron masses, at the polar phonons' energy from each band edge, and α is the Fröhlich coupling. The model leaves out short-range forces, which can trap a carrier whatever its α.", "Here k is in the reciprocal vectors of the cell that is given.", "The remaining notes are on the crystal's structure and ground state.", "Another structure of this formula, one from Alexandria in space group P2, lies 14 meV per atom below the crystal.", "The gap in r²SCAN is typically 20 to 30% too narrow, by our tests."], "caution": "Some of these results are doubtful; see the notes after them.", "values": {"electron_frohlich_coupling": null, "electron_polaron_binding_meV": null, "electron_polaron_mass_m_e": null, "hole_frohlich_coupling": null, "hole_polaron_binding_meV": null, "hole_polaron_mass_m_e": null, "mean_longitudinal_polar_phonon_meV": null}, "structure": {"cell": {"a": 6.032, "b": 6.565, "c": 6.568}, "sites": [["Ti", "2a", 0, 0, 0], ["Ti", "4f", 0.2513, 0.5, 0], ["Sn", "2b", 0, 0.5, 0.5], ["O", "4i", 0, 0, 0.3072], ["O", "4j", 0.5, 0, 0.3105], ["O", "8n", 0.2384, 0.1997, 0]], "relaxed_in": "r²SCAN", "starting_structure": "an ordered model of a disordered alloy, made by putting other elements into a structure from the Materials Project or the Crystallography Open Database and relaxing it with the learned potential PET-OMat"}, "ground_state": {"method": "r²SCAN", "program": "dft", "energy_above_hull_meV_per_atom": 37, "magnetic_order": "none"}, "notes_on_the_results": {"notes": ["A vibration at Γ is imaginary, at 58i cm⁻¹, so the crystal would distort. That vibration's kinetic energy is 65% Ti, 19% O and 17% Sn.", "ε∞ is 6.09. What follows is for the undistorted crystal, and leaves out any vibration that stays imaginary with the long wave's own field. By the others, 1/ε∞ − 1/ε₀, as a mean over directions, is 0.170. The longitudinal polar modes that screen most lie between 47 and 98 meV. Of all this, only ε∞ counts as a value.", "Electrons, at Γ: the conductivity mass is 0.98, and α uses ⟨√m⟩² = 1.1. Summed over the polar modes, α is 2.69, and with a mean phonon of 70 meV the length √(ħ/2mω) is 6.9 Å. The polaron is bound by 197 meV, and its mass is 2.0. With the band's anisotropy, the coupling is taken to add to the polaron's mass as α = 3.26 would in a round band. By direction and band, the masses run from about 0.68 to 5.0 or more, so one mass stands for them only roughly. Another valley at the zone-boundary point k = (0, 0, 1), 0.07 eV further from the gap, is left out. None of these numbers for the electrons counts as a value, since the crystal would distort.", "Holes, at Γ: the conductivity mass is 1.9, and α uses ⟨√m⟩² = 2.0. Summed over the polar modes, α is 3.58, and with a mean phonon of 69 meV the length √(ħ/2mω) is 5.3 Å. The polaron is bound by 260 meV, and its mass is 4.5. So heavy a carrier, with so short a length, may really be a small polaron, which this model doesn't describe. None of these numbers for the holes counts as a value, since the crystal would distort."]}, "run_times": {"this_property": ["r²SCAN DFPT Γ-point phonons, permittivity and Born charges with their ground state (12 atoms, 108 k-points, 108-point k-mesh for the density and further k-points of its own for the field's response): 26 s on 16 vCPUs (AMD EPYC).", "r²SCAN single point with band energies, 4 runs (12 atoms, 4×4×4 k-mesh): from 5 s (bands at 4 k-points) to 10 s (bands at 56 k-points) on 4 vCPUs (AMD EPYC), summing to 28 s.", "Together these used 8.8 vCPU-minutes."]}}